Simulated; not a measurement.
{"formula": "Ba6AsSe3S2", "space_group": "C2/m", "property": "band gap and magnetic moments under pressure", "method": {"name": "r²SCAN+rVV10, from cells of slightly less and more volume with the shape and atoms relaxed, at 0 K", "program": "dft", "known_error": "In our tests of r²SCAN on nine mostly stiff crystals without moments, the gap's dE/d ln V was on average 1.0 eV from the measured one and its dE/dP 7 meV per GPa, though a soft crystal's error per GPa can be many times that, and those tests say nothing of a magnet's slopes."}, "notes": ["The remaining notes are on the crystal's structure and ground state.", "Where the moments lie on non-metals, the gap in r²SCAN+rVV10 can be far narrower than a hybrid functional's.", "r²SCAN+rVV10 can choose the wrong magnetic order, or give one to a crystal that really has none."], "caution": "Some of these results are doubtful; see the notes after them.", "structure": {"cell": {"a": 8.092, "b": 14.002, "c": 7.926, "beta": 109.72}, "sites": [["Ba", "4i", 0.2624, 0, 0.7563], ["Ba", "8j", 0.2463, 0.3281, 0.7561], ["As", "2a", 0, 0, 0], ["Se", "2d", 0, 0.5, 0.5], ["Se", "4h", 0, 0.1628, 0.5], ["S", "4g", 0, 0.3327, 0]], "relaxed_in": "r²SCAN+rVV10", "starting_structure": "a calculated one from the Alexandria database"}, "values": {"gap_slope_with_pressure_meV_per_GPa": -11.4, "gap_slope_with_log_volume_eV": 0.46, "least_direct_gap_slope_with_log_volume_eV": 0.45, "log_moment_slope_with_log_volume": 0.12, "hydrostatic_bulk_modulus_GPa": 40.6}, "ground_state": {"method": "r²SCAN+rVV10", "program": "dft", "energy_above_hull_meV_per_atom": 79, "band_gap_eV": 0.56, "magnetic_order": "antiferromagnetic"}, "notes_on_the_results": {"notes": ["With 2% less and more volume (steps of 0.02 in ln V), and the shape and atoms relaxed, in the same magnetic order, the pressure changes by +0.85 and −0.78 GPa, which is a bulk modulus of 40.6 GPa. Each 1% of volume changes a by 0.32%, b by 0.34% and c by 0.35%, and the angles too.", "The r²SCAN+rVV10 gap changes by −10 meV when squeezed and by +9 meV when stretched, so dE/d ln V is 0.46 eV and dE/dP is −11.4 meV per GPa.", "The least direct gap changes by −9 meV when squeezed and by +9 meV when stretched, so its dE/d ln V is 0.45 eV and its dE/dP is −11.0 meV per GPa.", "The integral of the spin density's size, which is 0.09 μB per atom, changes by −0.25% when squeezed and by +0.24% when stretched, so d ln m/d ln V is 0.12.", "A slope of under 1 eV in the volume is within the method's error, so even its sign is unsure."]}, "run_times": {"this_property": ["r²SCAN+rVV10 relaxation in a fixed cell, 7 runs (24 atoms, 48 k-points, spin-polarised): from 51 s (1 step) to 73 s (3 steps) on 16 vCPUs, summing to 7.1 min.", "r²SCAN+rVV10 single point with band energies, 3 runs (24 atoms, 48 k-points, spin-polarised): from 76 s to 81 s (both of those: bands at 33 k-points) on 16 vCPUs (Intel Xeon), summing to 3.9 min.", "Together these used 2.9 vCPU-hours."]}}